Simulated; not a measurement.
{"formula": "CHN5O3", "space_group": "Cc", "property": "lattice thermal conductivity", "of": {"temperature_K": 600}, "method": {"name": "the phonons' Boltzmann equation with three-phonon, four-phonon and isotope scattering, and wave-like tunnelling between branches, on forces from r²SCAN+rVV10", "program": "The DFT code, phono3py 4.13 and FourPhonon 1.3, with our own scripts for the force constants", "known_error": "In our tests near 300 K, some in PBEsol, crystals that were too anharmonic for this method or had imaginary modes came out at 0.3 to 4 times the measured value."}, "notes": ["An element's sites are numbered in the order in which the structure lists them.", "Wavevectors q are in the reciprocal axes of the conventional cell.", "The remaining notes are on the crystal's structure and ground state.", "In a crystal of molecules, the gap in r²SCAN+rVV10 was typically 35 to 45% narrower than by G₀W₀ in our tests."], "caution": "Some of these results are doubtful; see the notes after them.", "structure": {"cell": {"a": 7.875, "b": 8.96, "c": 6.082, "beta": 99.42}, "sites": [["C", "4a", 0, 0.1403, 0], ["H", "4a", 0.0238, 0.3809, 0.2814], ["N", "4a", 0.1802, 0.13, 0.9855], ["N", "4a", 0.2451, 0.399, 0.4515], ["N", "4a", 0.2659, 0.2809, 0.5833], ["N", "4a", 0.3856, 0.4538, 0.3943], ["N", "4a", 0.4322, 0.2542, 0.6141], ["O", "4a", 0.0925, 0.4593, 0.3812], ["O", "4a", 0.2244, 0.027, 0.8769], ["O", "4a", 0.274, 0.2263, 0.0809]], "relaxed_in": "r²SCAN+rVV10", "starting_structure": "a measured one from the Crystallography Open Database"}, "values": {"conductivity_W_per_m_K": null}, "ground_state": {"method": "r²SCAN+rVV10", "program": "dft", "energy_above_hull_meV_per_atom": 694, "magnetic_order": "none"}, "notes_on_the_results": {"notes": ["The conductivity isn't settled, since the calculation gives its phonons a mean width of 26.2% of their frequencies, counting none as over 100%, which is too wide for the method, whose limit is 8%. That width may be the method's error, since the crystal has stiff bonds, with phonons up to 2773 cm⁻¹, and where such bonds swing, as in a molecular ion, this method can overstate four-phonon scattering. Without four-phonon scattering, whose calculated rates are unsure once they are so high, the mean width would be 3.5%. The fitted force constants give no imaginary phonon.", "Much of the heat would pass by tunnelling between modes, which this method overestimates in a crystal of weakly bound layers, chains or molecules. The solution itself came to 1.42 W/(m K), as a mean over directions. That and the figures below may be far off, and count as no values. In our tests, crystals that were too anharmonic mostly came out at 0.4 to 0.9 times their measured conductivities, but CuI at 4 times. The force constants were fitted to the forces in 142 randomly displaced supercells, with Born charges found by perturbation theory with r²SCAN.", "By direction, the solution came to 1.76 W/(m K) along a, 1.40 along b and 0.96 along c, and its principal values are 0.83, 1.40 and 2.03. The lowest lies 19° from c. The lowest isn't settled, since much of it is tunnelling between modes, which this method overestimates across weakly bound layers or chains. The middle principal value, 1.40, may be too high, since 87% of it is tunnelling between modes, which this method overestimates across weakly bound chains or molecules.", "The heat capacity is 2.83 MJ/(m³ K). In displacements as large as classical thermal motion's, the cubic forces are 16% of the harmonic ones. The strongest bonds set that figure, which says little of a loosely held atom. Over all the modes, most of which carry little heat, the phonons' widths are on average 26.2% of their frequencies, and would be 3.5% without four-phonon scattering. Four-phonon collisions make 45% of the scattering of those that carry the heat.", "Half of the heat is carried by phonons below 44 cm⁻¹, and nine tenths below 75, in a spectrum that reaches 2773 and whose widest gap runs from 1615 to 2665. Half is carried by free paths of over 3.8 nm, in modes that hold 0.53% of the heat capacity. Half is carried by phonons that are faster than 2.6 km/s, and half by those that live longer than 1.3 ps. These medians follow whichever modes still carry the heat, so more scattering can raise them.", "By frequency, in steps of 20 cm⁻¹ from zero, the shares of the heat are 10, 29, 41, 12, 3 and 1%, with 5% above 120. By branch, counted from the lowest at each wavevector, the first 6 carry 29, 35, 24, 5, 1 and 1%, and the other 54 together 5%.", "These are the 8 modes with the largest shares of the heat on this mesh of 350 wavevectors, each with its number of equivalent wavevectors, its frequency, speed and lifetime, and their joint share: branch 2 at q = (1/5, 0, 0), ×2, 17 cm⁻¹, 2.5 km/s, 6.7 ps, 3.3%; branch 3 at q = (1/5, 1/5, 0), ×4, 44 cm⁻¹, 3.9 km/s, 1.6 ps, 3.1%; branch 2 at q = (1/5, 1/5, −1/7), ×4, 40 cm⁻¹, 3.4 km/s, 2.0 ps, 2.8%; branch 1 at q = (0, 0, 1/7), ×2, 15 cm⁻¹, 2.2 km/s, 7.7 ps, 2.8%; branch 3 at q = (1/5, 0, 0), ×2, 41 cm⁻¹, 4.2 km/s, 1.9 ps, 2.7%; branch 2 at q = (0, 1/5, 1/7), ×4, 21 cm⁻¹, 1.9 km/s, 5.9 ps, 2.6%; branch 2 at q = (1/5, 1/5, 0), ×4, 32 cm⁻¹, 3.3 km/s, 1.8 ps, 2.5%; branch 3 at q = (0, 0, 1/7), ×2, 30 cm⁻¹, 3.8 km/s, 2.4 ps, 2.4%. The modes nearest Γ also stand for the longer waves that the mesh misses, so their shares, and those of the lowest frequencies, depend on the mesh. The four-phonon rates are sampled at random, so the lifetime and share of a mode that is scattered mostly that way can be far off.", "It would be 26% higher without four-phonon scattering, the same with one isotope of each element, and the same by relaxation times. Tunnelling between modes gives 80% of it, or 1.1 W/(m K), which is left out of the shares of the heat above. Our own correction for the longest sound waves, which phono3py's mesh samples poorly, gives 4% of the conductivity. In grains of 100 nm, whose walls scatter every phonon, it is 1.41 W/(m K), or 99% as much. That includes 1.1 W/(m K) of tunnelling, which was calculated again with the walls' scattering added to the modes' widths. Of the heat in those grains, tunnelling aside, half is carried below 44 cm⁻¹ and nine tenths below 76, and the lowest three branches carry 87%. Tunnelling isn't calculated again for the mean values without four-phonon scattering and with one isotope of each element, but is held at 1.1 W/(m K).", "By the fitted force constants, the lowest optical mode at Γ is 69 cm⁻¹, with 48% of its kinetic energy on N (11% on N3 and 10% on N2) and 45% on O (22% on O3 and 13% on O1); and the lowest mode of the waves that double the cell, at the zone-boundary point q = (1, 0, 0), is 44 cm⁻¹, moving the atoms mostly along a, with 53% of its kinetic energy on N (12% on N5 and 11% on N3) and 37% on O (15% on O3 and 11% on O1). A mode can be low because its atoms are heavy, so these shares needn't show which atom is held most loosely.", "At 600 K its phonons are strongly damped. Heat then also shifts their frequencies, which is left out, and can change the value by a third or more. The widths and the four-phonon share may be too high, and the conductivity too low, since the crystal has stiff bonds, with phonons up to 2773 cm⁻¹, and where such bonds swing, as in a molecular ion, this method can overstate four-phonon scattering. Hydrogen's zero-point motion is large, and its effect on the force constants is left out. In our test, r²SCAN gave LiH 1.5 times its measured conductivity, and NaH 3 times a pressed pellet's.", "A separate calculation of its harmonic spectrum, by frozen waves, found no imaginary mode at its own wavevectors.", "The remaining notes are on the crystal's structure and ground state.", "Its volume ends 6% smaller than in the measured structure from which it began. The calculation leaves out thermal and zero-point expansion."]}, "run_times": {"this_property": ["Drawing of randomly displaced supercells: 5 s on 4 vCPUs (AMD EPYC).", "r²SCAN+rVV10 single point, 118 runs: from 6 s (80 atoms, 4 k-points) to 41 s (80 atoms, 2×2×2 k-mesh) on 16 vCPUs (Intel Xeon), summing to 23 min.", "r²SCAN+rVV10 single point, 28 runs: from 9 s to 25 s (both of those: 60 atoms, 4 k-points) on 4 vCPUs (Intel Xeon), summing to 7.5 min.", "r²SCAN DFPT permittivity and Born charges with their ground state (20 atoms, 45 k-points, further k-points of its own for the field's response): 10 s on 16 vCPUs (Intel Xeon).", "phono3py and FourPhonon, phonon Boltzmann transport with three-phonon scattering and randomly sampled four-phonon processes, after a fit of force constants to given forces (20 atoms, 350 three-phonon q-points): 16 min on 16 vCPUs (AMD EPYC).", "Together these used 11 vCPU-hours."]}}